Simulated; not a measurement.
{"formula": "Y3MgCu2AgIn2", "space_group": "Amm2", "property": "relaxed structure and formation energy", "method": {"name": "r²SCAN", "program": "dft", "known_error": "On alloys and other crystals with few anions or none in our tests, it missed measured formation enthalpies by 0.05 eV per atom and volumes by 1.5% on average. Its competing phases and elements may have used any of our builds. Put on one zero, their energies agreed within 0.13 meV per atom in nine of ten, but about one magnetic run in fifty ended in another state."}, "notes": ["A learned potential took the relaxation's first steps, and DFT finished it. No distortion of lower symmetry was looked for, except any that an order of spins or orbitals brings, so the crystal may be unstable against one.", "The hull is built from a list of measured and predicted phases of these elements, in the same method. Most of those were relaxed by a learned potential and then loosely by DFT, which in a few left the potential's cell as it was.", "In our tests the cohesive energies of 22 transition metals missed by 0.4 eV per atom on average, and a compound carries its elements' errors in proportion.", "The states at the Fermi level are averaged over about 0.1 eV.", "A label such as Y1 counts that element's sites, in the structure's order.", "Our list of phases has no other structure of this formula, so none was compared."], "values": {"formation_energy_eV_per_atom": -0.404, "energy_above_hull_meV_per_atom": 37, "cohesive_energy_eV_per_atom": 3.69, "band_gap_eV": 0.0, "states_at_fermi_level_per_eV_per_atom": 0.66, "unenhanced_sommerfeld_coefficient_mJ_per_K2_per_mol_of_atoms": 1.56, "density_g_per_cm3": 6.37, "volume_Å3_per_atom": 21.87, "magnetic_order": "none", "dimensions_of_bonding": 3, "is_polar": true, "nearest_neighbours_Å": {"Mg–Ag": 2.74, "Cu–In": 2.81, "Y–Cu": 3.02}, "neighbours": {"Y1": "4 Cu at 3.02 Å, 1 Ag at 3.13 Å, 2 Mg at 3.22 Å and 4 In at 3.40 Å", "Y2": "4 Cu (2 at 3.03 and 2 at 3.04 Å), 1 Ag at 3.10 Å, 4 In (2 at 3.16 and 2 at 3.37 Å) and 2 Mg at 3.40 Å", "Mg": "2 Ag at 2.74 Å, 2 Cu at 2.84 Å, 6 Y (2 at 3.22 and 4 at 3.40 Å) and 2 In at 3.31 Å", "Cu": "2 In at 2.81 and 2.82 Å, 1 Mg at 2.84 Å and 6 Y (2 at 3.02, 2 at 3.03 and 2 at 3.04 Å)", "Ag": "2 Mg at 2.74 Å, 4 In at 2.83 Å and 3 Y (2 at 3.10 and 1 at 3.13 Å)", "In": "2 Cu at 2.81 and 2.82 Å, 2 Ag at 2.83 Å, 6 Y (2 at 3.16, 2 at 3.37 and 2 at 3.40 Å), 1 Mg at 3.31 Å and 1 In at 3.40 Å"}, "shortest_distances_of_other_pairs_Å": {"Y–Y": 3.89}, "lowest_mixture_of_other_formulas": [{"formula": "Y2Cu2In", "space_group": "P4/mbm", "share_of_atoms": 0.319, "formation_energy_eV_per_atom": -0.433, "structure_is_from": "the Materials Project"}, {"formula": "YCuIn", "space_group": "P-62m", "share_of_atoms": 0.25, "formation_energy_eV_per_atom": -0.5, "structure_is_from": "the Materials Project"}, {"formula": "YMgIn", "space_group": "P-62m", "share_of_atoms": 0.225, "formation_energy_eV_per_atom": -0.524, "structure_is_from": "the Materials Project"}, {"formula": "Y4Mg3Ag10", "space_group": "Cmce", "share_of_atoms": 0.189, "formation_energy_eV_per_atom": -0.298, "structure_is_by_analogy": true}, {"formula": "YMgCu4", "space_group": "F-43m", "share_of_atoms": 0.017, "formation_energy_eV_per_atom": -0.224, "structure_is_from": "the Materials Project"}], "energy_above_that_mixture_meV_per_atom": 37}, "structure": {"cell": {"a": 4.057, "b": 12.989, "c": 7.471}, "sites": [["Y", "2a", 0, 0, 0], ["Y", "4d", 0, 0.2084, 0.3791], ["Mg", "2b", 0.5, 0, 0.3341], ["Cu", "4e", 0.5, 0.1653, 0.0855], ["Ag", "2a", 0, 0, 0.5804], ["In", "4e", 0.5, 0.1308, 0.7139]], "relaxed_in": "r²SCAN", "before_relaxation": {"source": "a calculated one from the Open Quantum Materials Database", "space_group": "Amm2", "cell": {"a": 4.011, "b": 13.227, "c": 7.573}, "sites": [["Y", "2a", 0, 0, 0], ["Y", "4d", 0, 0.2074, 0.3826], ["Mg", "2b", 0.5, 0, 0.331], ["Cu", "4e", 0.5, 0.1639, 0.0898], ["Ag", "2a", 0, 0, 0.5802], ["In", "4e", 0.5, 0.1327, 0.7173]]}}, "notes_on_the_results": {"notes": ["The formation energy is relative to hcp Y (ferromagnetic in r²SCAN, unlike the real metal; the moments lower that metal by about 40 meV per Y atom), hcp Mg, fcc Cu, fcc Ag and tetragonal In.", "No lower state came from starting with parallel or opposed spins."]}, "run_times": {"relaxation_and_ground_state": ["The learned potential PET-MAD, first guess at the structure, which DFT may not use (9 atoms): 12 s on 4 vCPUs (AMD EPYC).", "r²SCAN single point, 8 runs (9 atoms): from 14 s (168 k-points, light settings) to 37 s (480 k-points) on 4 vCPUs (AMD EPYC), summing to 3.5 min.", "r²SCAN single point, 4 runs (spin-polarised, light settings): from 13 s (9 atoms, 168 k-points) to 25 s (18 atoms, 96 k-points) on 16 vCPUs (AMD EPYC), summing to 85 s.", "r²SCAN relaxation, 2 runs (9 atoms, 6 steps): 17 s (180 k-points) and 43 s (480 k-points) on 16 vCPUs (AMD EPYC).", "r²SCAN single point with band energies (9 atoms, 224 k-points, bands at 211 k-points): 22 s on 16 vCPUs (AMD EPYC).", "Together these used 59 vCPU-minutes."]}}